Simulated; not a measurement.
{"formula": "Sr3Zn2Bi4", "space_group": "C2/m", "property": "orbital make-up of the electronic states", "method": {"name": "r²SCAN+rVV10, with Löwdin's projections of the states", "program": "our DFT code", "known_error": "In our tests on 61 crystals, our DFT code and VASP agreed within 0.05 eV on a centre and 1 point on a share nine times in ten, but another choice of orbitals often changes a share by 10 to 60% of itself, and typically moves a centre by 0.1 eV, or by 0.3 for an early metal's d and 0.7 for a metal's p."}, "notes": ["Our DFT code projects the states on free atoms' orbitals, made orthogonal by Löwdin's method, and our own script averages over energy, so counts and shares are approximate.", "A shell's centre is the mean energy of the middle 80% of its filled states, over all its element's atoms, and its marks are the means around their 10% and 90% points. Its count includes its share of the bonds, so a formally empty shell has one too.", "In our tests against measurement (in arXiv:1505.05245 and arXiv:2007.11150), r²SCAN put the d states of Zn and Cd 1.6 to 3.2 eV too high.", "Energies are from the Fermi level, and states are counted down to −17 eV. A shell may have gaps between its marks, so its centre is a mean and needn't be a level. Weight in a distant band can pull a mark far out, and the centre too.", "Densities of states are of both spins, and are converged to about 5%, except beside narrow peaks and in dips. Those at the Fermi level are averaged over about 0.1 eV, so beside a steep edge they take in its tail.", "The rest of the states lies in shells that aren't named, such as most elements' outer s, or in no orbital, as between the atoms. Most metals' empty p shells aren't projected on, so their neighbours' counts and shares take in part of that weight.", "The empty d shell of Sr is projected on for the shares, and not for the counts.", "The d shell of Sr is wide enough to take in part of the neighbours' states, so its weight at the Fermi level can be too high.", "These states are calculated without spin–orbit coupling, which would split Bi 6p."], "values": {"filled_shells": {"Zn 3d": {"electrons_per_atom": 10.0, "centre_eV": -7.37, "lower_mark_eV": -7.4, "upper_mark_eV": -7.3}, "Bi 6s": {"electrons_per_atom": 1.8, "centre_eV": -10.78, "lower_mark_eV": -11.7, "upper_mark_eV": -8.2}, "Bi 6p": {"electrons_per_atom": 4.4, "centre_eV": -2.1, "lower_mark_eV": -4.3, "upper_mark_eV": -0.7}}, "states_at_the_fermi_level_per_eV_per_atom": 0.17, "mean_states_per_eV_per_atom_in_ranges_from_the_fermi_level": {"−1.5 to 0 eV": 0.51, "−0.3 to 0 eV": 0.23, "0 to 0.3 eV": 0.14, "0 to 1.5 eV": 0.21}, "shares_at_the_fermi_level_percent": {"Bi 6p": 71, "Sr 4d": 20, "Bi 6s": 2, "Zn 3d": 1, "the rest": 6}, "states_at_the_fermi_level_per_eV_per_atom_of_its_element": {"Sr 4d": 0.1, "Zn 3d": 0.006, "Bi 6s": 0.008, "Bi 6p": 0.28}}, "structure": {"cell": {"a": 17.173, "b": 4.723, "c": 7.499, "beta": 112.47}, "sites": [["Sr", "2a", 0, 0, 0], ["Sr", "4i", 0.1398, 0, 0.6088], ["Zn", "4i", 0.3339, 0, 0.031], ["Bi", "4i", 0.208, 0, 0.1988], ["Bi", "4i", 0.4969, 0, 0.6976]], "relaxed_in": "r²SCAN+rVV10", "starting_structure": "a calculated one from the Alexandria database"}, "ground_state": {"method": "r²SCAN+rVV10", "program": "our DFT code", "energy_above_hull_meV_per_atom": 25, "magnetic_order": "none"}, "notes_on_the_results": {"notes": ["Within 1.5 eV of the Fermi level the density of states, per eV and atom and averaged over about 0.1 eV, is highest (0.78) at −1.00 eV. Within 1.5 eV of the Fermi level it is lowest (0.10) at +0.40 eV."]}, "run_times": {"this_property": ["Our DFT code, r²SCAN+rVV10 single point with density of states, 2 runs (9 atoms, 320 k-points, 2,250-point k-mesh for the density of states): 69 to 80 s each on 16 vCPUs (AMD EPYC).", "Of these, the runs added for the analysis of the shells (methods run: r²SCAN+rVV10) used 18 vCPU-minutes.", "Of these, the runs added for the analysis of the Fermi level (methods run: r²SCAN+rVV10) used 21 vCPU-minutes.", "A calculation may also rest on runs that weren't added for it."]}}